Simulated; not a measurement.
{"formula": "Ra2ZnSb2", "space_group": "Ibam", "property": "orbital make-up of the electronic states", "method": {"name": "r²SCAN+rVV10, with Löwdin's projections of the states", "program": "our DFT code", "known_error": "In our tests on 61 crystals, our DFT code and VASP agreed within 0.05 eV on a centre and 1 point on a share nine times in ten, but another choice of orbitals often changes a share by 10 to 60% of itself, and typically moves a centre by 0.1 eV, or by 0.3 for an early metal's d and 0.7 for a metal's p."}, "notes": ["Our DFT code projects the states on free atoms' orbitals, made orthogonal by Löwdin's method, and our own script averages over energy, so counts and shares are approximate.", "A shell's centre is the mean energy of the middle 80% of its filled states, over all its element's atoms, and its marks are the means around their 10% and 90% points. Its count includes its share of the bonds, so a formally empty shell has one too.", "In our tests against measurement (in arXiv:1505.05245 and arXiv:2007.11150), r²SCAN put the d states of Zn and Cd 1.6 to 3.2 eV too high.", "Energies are from the valence-band top, and states are counted down to −17 eV. A shell may have gaps between its marks, so its centre is a mean and needn't be a level. Weight in a distant band can pull a mark far out, and the centre too.", "The shares of the highest filled and the lowest empty state are means over any states that are degenerate with them. Those within 0.3 eV can differ, since a flatter band nearby can outweigh that state.", "The rest of the states lies in shells that aren't named, such as most elements' outer s, or in no orbital, as between the atoms. Most metals' empty p shells aren't projected on, so their neighbours' counts and shares take in part of that weight.", "The empty d shell of Ra is projected on for the shares, and not for the counts.", "The d shell of Ra is wide enough to take in part of the neighbours' states, so its weight in the filled states can be too high.", "These states are calculated without spin–orbit coupling, which would split Sb 5p.", "The remaining notes are on the crystal's structure and ground state.", "Nearly all the compounds of Ra from which the hull is built are copies of like elements' compounds, so a missing competing phase is likelier than usual.", "Without spin–orbit coupling, a narrow gap in r²SCAN+rVV10 of a compound of Sb, Te, Hg or Tl can be too wide as well as too narrow.", "With spin–orbit coupling a gap in r²SCAN+rVV10 is usually too narrow, so it needn't be nearer the real one than the gap without."], "structure": {"cell": {"a": 7.376, "b": 14.512, "c": 7.09}, "sites": [["Ra", "8j", 0.2006, 0.3623, 0], ["Zn", "4a", 0, 0, 0.25], ["Sb", "8j", 0.1995, 0.1077, 0]], "relaxed_in": "r²SCAN+rVV10", "starting_structure": "a guess, made by putting other elements into another crystal's structure, with its cell estimated from like compounds, by learned potentials and a fit to DFT's volumes"}, "values": {"filled_shells": {"Zn 3d": {"electrons_per_atom": 10.0, "centre_eV": -7.12, "lower_mark_eV": -7.4, "upper_mark_eV": -6.9}, "Sb 5s": {"electrons_per_atom": 1.8, "centre_eV": -8.44, "lower_mark_eV": -9.6, "upper_mark_eV": -5.9}, "Sb 5p": {"electrons_per_atom": 4.8, "centre_eV": -1.49, "lower_mark_eV": -3.8, "upper_mark_eV": -0.5}}, "shares_within_0.3_eV_of_the_valence_band_top_percent": {"Sb 5p": 84, "Ra 6d": 10, "Zn 3d": 1, "Sb 5s": 1, "the rest": 5}, "shares_within_0.3_eV_of_the_conduction_band_bottom_percent": {"Ra 6d": 50, "Sb 5p": 22, "Sb 5s": 1, "the rest": 26}, "shares_of_the_highest_filled_state_percent": {"Sb 5p": 89, "Ra 6d": 5, "Zn 3d": 1, "Sb 5s": 1, "the rest": 4}, "shares_of_the_lowest_empty_state_percent": {"Ra 6d": 39, "Sb 5p": 23, "the rest": 37}}, "ground_state": {"method": "r²SCAN+rVV10", "program": "our DFT code", "energy_above_hull_meV_per_atom": 0, "magnetic_order": "none"}, "run_times": {"this_property": ["Our DFT code, r²SCAN+rVV10 single point with density of states, 2 runs (10 atoms, 5×5×5 k-mesh, 9×9×9 k-mesh for the density of states): 30 to 42 s each on 16 vCPUs.", "Of these, the runs added for the analysis of the shells (methods run: r²SCAN+rVV10) used 11 vCPU-minutes.", "Of these, the runs added for the analysis of the band edges (methods run: r²SCAN+rVV10) used 8.0 vCPU-minutes.", "A calculation may also rest on runs that weren't added for it."]}}